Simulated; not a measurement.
{"formula": "PbCl6F2", "space_group": "P-1", "property": "band gap", "method": {"name": "HSE06, without phonons or spin–orbit coupling, but for the values that name the coupling", "program": "dft", "known_error": "In our tests on 150 semiconductors to which it gave 1 to 4 eV, HSE06 missed the measured gap by 0.3 eV on average, and was up to about 1 eV too narrow in ionic ones."}, "notes": ["HSE06's band edges were sought on its k-mesh, at points where the ground state's bands lie at or near their edges, and where its own levels pointed to a narrower gap. So a place that symmetry doesn't fix is usually taken from those bands, and is only rough.", "The change that spin–orbit coupling makes to the gap is from HSE06 made self-consistent with it.", "Coordinates of k are in the reciprocal axes of the conventional cell."], "caution": "The crystal's structure or ground state is in some doubt; see the notes after the results.", "values": {"band_gap_eV": 1.88, "gap_type": "indirect", "valence_top_at": "zone-boundary point k = (0, 0.5, −0.5)", "conduction_bottom_at": "Γ", "least_direct_gap_eV": 2.34, "least_direct_gap_at": "near k = (0, −0.04, 0.01)", "band_gap_with_spin_orbit_eV": 1.91, "least_direct_gap_with_spin_orbit_eV": 2.37}, "structure": {"cell": {"a": 3.688, "b": 4.685, "c": 13.684, "alpha": 94, "beta": 91.03, "gamma": 113.02}, "sites": [["Pb", "1a", 0, 0, 0], ["Cl", "2i", 0.0709, 0.1207, 0.1712], ["Cl", "2i", 0.5015, 1.2153, 0.4053], ["Cl", "2i", -0.1259, 0.6079, 0.3536], ["F", "2i", 0.3556, 0.7085, 0.015]], "relaxed_in": "r²SCAN+rVV10", "starting_structure": "a calculated one from the Alexandria database"}, "ground_state": {"method": "r²SCAN+rVV10", "program": "dft", "energy_above_hull_meV_per_atom": 95, "band_gap_eV": 0.97, "band_gap_with_spin_orbit_eV": 1.0, "magnetic_order": "none"}, "notes_on_the_results": {"notes": ["The remaining notes are on the crystal's structure and ground state.", "The crystal's relaxation moved far from the starting structure."]}, "run_times": {"this_property": ["HSE06 single point with band energies, 2 runs (9 atoms): 5 s (20 k-points, bands at 2 k-points) and 23 s (70 k-points, bands at 10 k-points) on 16 vCPUs.", "HSE06+SOC single point with band energies (9 atoms, 20 k-points, bands at 2 k-points): 26 s on 16 vCPUs (AMD EPYC).", "Together these used 14 vCPU-minutes."]}}